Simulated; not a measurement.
{"formula": "BaCl2", "space_group": "Fm-3m", "property": "band gap", "method": {"name": "HSE06, without phonons or spin–orbit coupling, but for the values that name the coupling", "program": "dft"}, "notes": ["The remaining notes are on the crystal's structure and ground state.", "A real form can lie above another if it is made at high pressure or temperature. DFT can also misrank two forms, as r²SCAN puts rutile above anatase, and hcp Co above bcc."], "values": {"band_gap_eV": 6.91, "gap_type": "indirect, but nearly direct", "valence_top_at": "X", "conduction_bottom_at": "Γ", "least_direct_gap_eV": 6.94, "least_direct_gap_at": "X", "band_gap_with_spin_orbit_eV": 6.92}, "structure": {"cell": {"a": 7.291}, "sites": [["Ba", "4a", 0, 0, 0], ["Cl", "8c", 0.25, 0.25, 0.25]], "relaxed_in": "r²SCAN+rVV10", "starting_structure": "a measured one from the Crystallography Open Database"}, "ground_state": {"method": "r²SCAN+rVV10", "program": "dft", "energy_above_hull_meV_per_atom": 15, "band_gap_eV": 5.98, "magnetic_order": "none"}, "notes_on_the_results": {"notes": ["The gap with spin–orbit coupling is HSE06's, plus the 0.01 eV that the coupling adds to the gap in r²SCAN on this structure.", "The remaining notes are on the crystal's structure and ground state.", "The crystal lies 15 meV per atom above another structure of this formula, a measured one (COD 1528836) in space group Pnma."], "on_the_method": {"known_error": "In our tests on 19 halides to which it gave over 6 eV, HSE06 was 2 eV narrower than the measured gap on average."}}, "run_times": {"this_property": ["HSE06 single point with band energies (3 atoms, 4×4×4 k-mesh, bands at 2 k-points): 6 s on 16 vCPUs (AMD EPYC).", "r²SCAN single point, 2 runs (3 atoms): 5 s (5×5×5 k-mesh) and 5 s (7×7×7 k-mesh) on 4 vCPUs (AMD EPYC).", "r²SCAN single point with band energies, 2 runs (3 atoms, 5×5×5 k-mesh): 4 s (bands at 3 k-points) and 6 s (bands at 31 k-points) on 4 vCPUs (AMD EPYC).", "r²SCAN+SOC single point with band energies (3 atoms, 5×5×5 k-mesh, with a search for the band edges over many further k-points): 6 s on 4 vCPUs (AMD EPYC).", "Together these used 3.3 vCPU-minutes.", "Of these, the runs added for a study of the band edges with spin–orbit coupling (methods run: r²SCAN, r²SCAN+SOC) used 1.7 vCPU-minutes.", "A calculation may also rest on runs that weren't added for it."]}}